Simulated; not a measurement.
{"formula": "La2TiPdAs2O2", "space_group": "P-4m2", "property": "band gap under pressure", "method": {"name": "r²SCAN, from cells of slightly less and more volume with the shape and atoms relaxed, at 0 K", "program": "dft", "known_error": "In our tests of r²SCAN on nine mostly stiff crystals without moments, the gap's dE/d ln V was on average 1.0 eV from the measured one and its dE/dP 7 meV per GPa, though a soft crystal's error per GPa can be many times that."}, "caution": "Some of these results are doubtful; see the notes after them.", "values": {"gap_slope_with_pressure_meV_per_GPa": 3.9, "gap_slope_with_log_volume_eV": -0.33, "least_direct_gap_slope_with_log_volume_eV": 0.54, "hydrostatic_bulk_modulus_GPa": 84.8}, "structure": {"cell": {"a": 4.114, "c": 9.058}, "sites": [["La", "2g", 0, 0.5, 0.3671], ["Ti", "1a", 0, 0, 0], ["Pd", "1b", 0.5, 0.5, 0], ["As", "2g", 0, 0.5, 0.8351], ["O", "1c", 0.5, 0.5, 0.5], ["O", "1d", 0, 0, 0.5]], "relaxed_in": "r²SCAN", "starting_structure": "a calculated one from the Open Quantum Materials Database"}, "ground_state": {"method": "r²SCAN", "program": "dft", "energy_above_hull_meV_per_atom": 0, "band_gap_eV": 0.28, "magnetic_order": "none"}, "notes_on_the_results": {"notes": ["With 1% less and more volume (steps of 0.01 in ln V), and the shape and atoms relaxed, the pressure changes by +0.87 and −0.83 GPa, which is a bulk modulus of 84.8 GPa. Each 1% of volume changes a by 0.23% and c by 0.54%.", "The r²SCAN gap changes by +3 meV when squeezed and by −4 meV when stretched, so dE/d ln V is −0.33 eV and dE/dP is 3.9 meV per GPa.", "The least direct gap changes by −6 meV when squeezed and by +5 meV when stretched, so its dE/d ln V is 0.54 eV and its dE/dP is −6.4 meV per GPa.", "A slope of under 1 eV in the volume is within the method's error, so even its sign is unsure.", "The remaining notes are on the crystal's structure and ground state.", "In r²SCAN, a gap as narrow as this crystal's is often half the real one, or less."]}, "run_times": {"this_property": ["r²SCAN relaxation in a fixed cell, 5 runs (8 atoms, 256 k-points): from 23 s (1 step) to 44 s (3 steps) on 4 vCPUs (AMD EPYC), summing to 2.9 min.", "r²SCAN single point with band energies, 3 runs (8 atoms, 144 k-points): from 16 s to 30 s (both of those: bands at 104 k-points) on 4 vCPUs (AMD EPYC), summing to 70 s.", "Together these used 16 vCPU-minutes."]}}